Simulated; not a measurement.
{"material": "amorphous SiO₂/largely crystalline HfO₂ with an oxide layer of 50% V and 50% Zr", "family": "dipole layers between amorphous silica and largely crystalline hafnia", "design": {"dopant": "V", "codopant": "Zr", "share": 50}, "added_cations_1e14_per_cm2": {"V": 3.63, "Zr": 3.63}, "method": "Learned potentials made this structure. NEP89 quenched the two films, and PET-MAD relaxed them, and then, with every mass set to 25 u, melted the middle of the stack at 5000 K, held it at 3200 K for 4.5 ps, cooled it to 1400 K in 9 ps and then to 100 K, and relaxed it. r²SCAN at 500 eV (PAW, Γ point, dipole correction) then relaxed it for up to 12 steps, towards 0.12 eV/Å. Atoms tagged 0 stayed where the potentials put them, and those tagged 2 moved as one body. The undoped stacks' and crystalline oxides' values were calculated beforehand in the DFT code, with the same PAW files. A threshold shift is the vacuum step of a blank, which is the same stack with a layer of HfO₂, less this stack's.", "check_against_measurements": "This method missed its check: for six elements, differences between mean shifts were 0.32 V off, where 0.25 was allowed and predicting no change gives 0.44. That supports a large change's direction, and not its size. The other quantities are unchecked. No measured shift was compared for V. No measured shift was compared for Zr.", "limits": "There is no silicon channel, gate metal or fixed charge, and the layer was put at the interface by hand. The potentials have no explicit long-range electrostatics. PET-MAD's energies favour large dipoles more than r²SCAN's do, so it probably exaggerates differences between layers. The slab's free faces can set its gap. The melt's height is fixed by an assumed volume for each oxide, which the added thickness mostly repeats.", "note": "This is one small glass. Its step scatters from glass to glass by 0.6 to 1.2 V, depending on the layer, so only the mean of many is a prediction. A state's shares are as the DFT code divides it among the atoms, and another division would give other shares.", "zero_of_the_shifts": "The blank only adds HfO₂ to HfO₂, which should shift nothing, yet its vacuum step lies 0.26 ± 0.05 V from that of the stack with no layer, for an unknown cause. So the zero of these shifts is unsure by about that much, and those from the blank were mostly more negative than the measured ones. This layer's mean shift is negative from the blank and positive from the stack with no layer, so the calculation doesn't show which way it moves a threshold.", "threshold_shift_of_all_cells_V": {"mean": -0.211, "standard_error": 0.069, "cells": 127, "mean_from_the_stack_with_no_layer": 0.052}, "r2SCAN": {"vacuum_step_hafnia_less_silica_eV": -1.382, "slab_gap_eV": 2.189, "highest_filled_state_shares": {"Si": 0.0, "O": 0.93, "Hf": 0.06, "V": 0.01, "Zr": 0.0}, "lowest_empty_state_shares": {"Si": 0.0, "O": 0.23, "Hf": 0.03, "V": 0.73, "Zr": 0.01}, "threshold_shift_V": -0.098, "largest_force_left_eV_per_angstrom": 0.086, "dopants": {"V": {"effective_coordination_number": 4.09, "oxygen_bond_angstrom": 1.746, "share_of_its_oxygens_on_Si": 0.0, "share_of_its_oxygens_on_Hf": 0.76}, "Zr": {"effective_coordination_number": 4.63, "oxygen_bond_angstrom": 2.059, "share_of_its_oxygens_on_Si": 0.56, "share_of_its_oxygens_on_Hf": 0.19}}, "Si_O_Si_bridges": 44, "oxygens_on_one_Si": 9, "O_O_bonds": 0}, "structure_from_the_learned_potentials": {"cell_angstrom": [10.5, 10.5, 30.0], "elements": "Si O Si O O O O O O Si O O Si O O O Si O O O Si O O O Si O O O O O Si O Si Si Si Si Si Si O O O O O Si Si O O O Si O O Si O Si Si O O Si O Si O O O O Si O O O O O Si O O Hf O O O O O O O O Hf Hf O Hf O O Hf O O O O O O O O O Hf Hf Hf Hf Hf Hf Hf O Hf O O O O O Hf Hf Hf Hf O O O Hf O O O Hf O O O Hf O O O O O Hf Hf O O O O Hf O Hf O O O O O V O O O O O Zr O V O Zr O V Zr O O Zr O O O O O V", "tags": "00101001100001000111111100000101000011100011011011010110011001000110111021122122111211212121211222121211122111121121221122221122221212211212122111111111111111111111111111", "positions_angstrom": [[4.132, 8.754, 6.11], [2.688, 8.373, 5.409], [9.372, 1.254, 13.698], [7.721, 10.191, 6.472], [2.872, 4.736, 11.759], [3.812, 10.216, 6.718], [1.936, 1.716, 6.229], [3.705, 2.217, 10.885], [3.826, 2.907, 13.375], [5.612, 3.394, 6.822], [0.353, 2.418, 8.319], [10.269, 0.332, 6.825], [8.254, 7.881, 8.646], [9.647, 2.729, 10.473], [8.756, 3.938, 8.081], [3.432, 5.638, 8.529], [9.342, 2.672, 8.912], [1.803, 3.478, 9.838], [3.684, 8.078, 12.978], [7.245, 2.986, 10.483], [4.109, 8.392, 11.437], [6.469, 5.61, 9.786], [8.924, 4.339, 16.79], [3.545, 9.916, 11.284], [0.407, 1.832, 6.78], [3.043, 1.366, 8.498], [9.001, 9.326, 8.629], [4.945, 4.82, 6.399], [0.233, 7.231, 5.73], [2.324, 1.148, 16.034], [9.237, 6.753, 6.169], [3.332, 7.708, 10.214], [8.638, 3.799, 6.454], [2.546, 6.866, 9.154], [3.883, 5.871, 6.974], [1.753, 7.31, 6.256], [2.076, 10.385, 11.834], [8.433, 2.708, 11.542], [1.52, 0.944, 10.741], [9.83, 2.774, 5.953], [2.514, 5.866, 6.078], [5.71, 3.415, 8.427], [0.261, 4.68, 11.728], [1.556, 4.746, 10.801], [7.04, 8.724, 6.252], [7.163, 6.215, 12.341], [6.394, 6.909, 15.168], [8.46, 1.379, 8.434], [6.124, 4.022, 9.915], [8.683, 3.776, 12.734], [4.424, 7.41, 6.998], [10.468, 8.878, 13.335], [5.634, 8.903, 5.448], [6.765, 6.795, 10.898], [10.274, 4.166, 13.19], [9.16, 6.843, 7.792], [8.917, 5.226, 5.741], [2.452, 1.993, 9.878], [8.024, 7.53, 10.184], [3.354, 1.25, 6.93], [6.888, 8.104, 7.774], [0.915, 9.219, 12.029], [7.098, 3.296, 6.157], [4.581, 2.198, 6.418], [8.854, 0.055, 7.584], [2.345, 0.36, 13.412], [5.26, 4.121, 11.29], [1.863, 7.658, 7.875], [9.075, 8.096, 13.223], [5.64, 7.962, 11.154], [3.92, 3.489, 11.867], [8.114, 7.74, 5.506], [9.152, 1.562, 24.537], [5.079, 0.235, 17.157], [2.865, 5.164, 20.941], [6.343, 1.559, 24.587], [9.153, 5.064, 24.535], [6.01, 8.817, 17.378], [1.413, 3.31, 22.776], [3.908, 8.56, 24.538], [10.489, 7.08, 18.566], [5.197, 8.603, 20.615], [9.814, 10.415, 20.518], [10.447, 10.309, 24.164], [3.367, 3.533, 18.521], [9.716, 3.206, 20.598], [3.903, 1.567, 24.533], [5.4, 2.153, 20.362], [7.78, 1.561, 23.064], [0.287, 1.618, 20.805], [3.944, 6.81, 22.578], [3.358, 0.083, 18.321], [9.159, 8.562, 24.538], [0.675, 5.646, 16.714], [8.239, 10.241, 19.279], [3.9, 5.064, 24.539], [6.342, 5.06, 24.588], [3.938, 3.317, 22.578], [8.737, 2.273, 16.832], [5.197, 6.811, 24.164], [5.097, 7.138, 16.579], [2.532, 5.062, 23.062], [3.833, 3.365, 20.5], [9.493, 6.736, 20.405], [4.109, 6.808, 20.34], [6.663, 3.311, 22.775], [10.45, 6.811, 24.16], [8.906, 6.957, 16.143], [3.24, 7.079, 15.544], [5.701, 0.037, 19.189], [2.913, 1.557, 20.931], [9.189, 3.31, 22.581], [7.06, 1.637, 19.391], [6.74, 8.716, 19.342], [7.78, 5.061, 23.064], [1.487, 8.335, 18.982], [9.192, 10.309, 22.58], [1.094, 5.061, 24.585], [3.153, 7.228, 18.631], [3.959, 10.388, 20.384], [1.093, 1.56, 24.591], [6.349, 8.562, 24.59], [6.666, 10.31, 22.772], [5.193, 3.311, 24.162], [0.104, 8.492, 20.608], [8.498, 1.266, 12.314], [6.668, 6.812, 22.777], [5.2, 10.309, 24.162], [1.416, 10.311, 22.776], [3.943, 10.308, 22.581], [2.716, 8.707, 20.74], [9.193, 6.812, 22.578], [8.163, 1.624, 21.049], [2.536, 8.562, 23.064], [2.529, 1.561, 23.065], [5.3, 5.025, 20.506], [10.496, 5.001, 20.459], [1.419, 6.813, 22.77], [1.514, 9.185, 16.807], [10.443, 3.31, 24.164], [7.941, 8.135, 20.856], [7.785, 8.561, 23.065], [1.1, 8.559, 24.587], [0.873, 10.32, 18.992], [7.029, 1.316, 17.32], [10.416, 1.106, 16.937], [0.985, 7.97, 14.307], [6.768, 5.198, 19.522], [1.366, 6.103, 9.96], [2.715, 3.965, 15.841], [4.966, 5.108, 16.846], [4.742, 2.22, 16.546], [8.506, 1.745, 14.936], [2.923, 8.945, 14.581], [1.357, 4.268, 13.928], [9.468, 5.931, 17.276], [9.839, 5.47, 14.143], [2.225, 2.399, 14.401], [4.407, 9.626, 15.622], [4.008, 3.702, 16.957], [8.068, 6.607, 14.038], [8.94, 2.565, 18.849], [10.086, 10.329, 13.983], [1.498, 5.946, 15.059], [7.915, 4.98, 20.871], [6.707, 3.793, 18.688], [0.127, 2.385, 13.56], [8.26, 6.206, 18.732], [5.832, 6.757, 18.879], [1.413, 0.303, 17.295]]}, "structure_after_r2SCAN": {"cell_angstrom": [10.5, 10.5, 30.0], "elements": "Si O Si O O O O O O Si O O Si O O O Si O O O Si O O O Si O O O O O Si O Si Si Si Si Si Si O O O O O Si Si O O O Si O O Si O Si Si O O Si O Si O O O O Si O O O O O Si O O Hf O O O O O O O O Hf Hf O Hf O O Hf O O O O O O O O O Hf Hf Hf Hf Hf Hf Hf O Hf O O O O O Hf Hf Hf Hf O O O Hf O O O Hf O O O Hf O O O O O Hf Hf O O O O Hf O Hf O O O O O V O O O O O Zr O V O Zr O V Zr O O Zr O O O O O V", "tags": "00101001100001000111111100000101000011100011011011010110011001000110111021122122111211212121211222121211122111121121221122221122221212211212122111111111111111111111111111", "positions_angstrom": [[4.132, 8.754, 6.11], [2.688, 8.373, 5.409], [9.429, 1.268, 13.682], [7.721, 10.191, 6.472], [2.838, 4.768, 11.748], [3.812, 10.216, 6.718], [1.936, 1.716, 6.229], [3.755, 2.289, 10.842], [3.862, 2.967, 13.338], [5.612, 3.394, 6.822], [0.353, 2.418, 8.319], [10.269, 0.332, 6.825], [8.254, 7.881, 8.646], [9.602, 2.748, 10.473], [8.756, 3.938, 8.081], [3.432, 5.638, 8.529], [9.342, 2.672, 8.912], [1.797, 3.493, 9.828], [3.746, 8.11, 12.962], [7.159, 2.924, 10.555], [4.143, 8.397, 11.41], [6.608, 5.584, 9.767], [8.939, 4.506, 16.759], [3.601, 9.932, 11.252], [0.407, 1.832, 6.78], [3.043, 1.366, 8.498], [9.001, 9.326, 8.629], [4.945, 4.82, 6.399], [0.233, 7.231, 5.73], [2.401, 1.303, 16.043], [9.237, 6.753, 6.169], [3.31, 7.711, 10.226], [8.638, 3.799, 6.454], [2.546, 6.866, 9.154], [3.883, 5.871, 6.974], [1.753, 7.31, 6.256], [2.143, 10.409, 11.831], [8.402, 2.688, 11.557], [1.574, 0.984, 10.76], [9.83, 2.774, 5.953], [2.514, 5.866, 6.078], [5.71, 3.415, 8.427], [0.238, 4.704, 11.71], [1.53, 4.764, 10.783], [7.04, 8.724, 6.252], [7.2, 6.245, 12.356], [6.458, 6.97, 15.218], [8.46, 1.379, 8.434], [6.143, 4.027, 9.906], [8.68, 3.766, 12.732], [4.424, 7.41, 6.998], [10.531, 8.903, 13.327], [5.634, 8.903, 5.448], [6.818, 6.784, 10.89], [10.27, 4.178, 13.173], [9.16, 6.843, 7.792], [8.917, 5.226, 5.741], [2.48, 2.024, 9.871], [8.06, 7.55, 10.193], [3.354, 1.25, 6.93], [6.888, 8.104, 7.774], [0.979, 9.248, 12.023], [7.098, 3.296, 6.157], [4.581, 2.198, 6.418], [8.854, 0.055, 7.584], [2.419, 0.387, 13.403], [5.229, 4.262, 11.236], [1.863, 7.658, 7.875], [9.141, 8.122, 13.197], [5.653, 7.919, 11.093], [3.932, 3.562, 11.832], [8.114, 7.74, 5.506], [9.24, 1.696, 24.494], [5.139, 0.323, 17.132], [2.948, 5.304, 20.893], [6.431, 1.694, 24.544], [9.241, 5.198, 24.492], [6.083, 8.936, 17.349], [1.501, 3.445, 22.733], [3.996, 8.695, 24.495], [10.584, 7.223, 18.511], [5.286, 8.722, 20.574], [9.888, 10.548, 20.481], [10.535, 10.443, 24.121], [3.36, 3.618, 18.485], [9.79, 3.334, 20.555], [3.991, 1.701, 24.49], [5.467, 2.301, 20.274], [7.868, 1.696, 23.021], [0.356, 1.752, 20.78], [4.032, 6.944, 22.536], [3.42, 0.128, 18.297], [9.247, 8.697, 24.495], [0.746, 5.698, 16.711], [8.313, 10.371, 19.241], [3.988, 5.199, 24.496], [6.43, 5.194, 24.546], [4.026, 3.452, 22.535], [8.777, 2.428, 16.789], [5.285, 6.945, 24.121], [5.144, 7.227, 16.605], [2.62, 5.196, 23.019], [3.9, 3.489, 20.453], [9.589, 6.873, 20.362], [4.179, 6.934, 20.3], [6.751, 3.446, 22.732], [10.538, 6.945, 24.117], [9.024, 7.12, 16.099], [3.298, 7.138, 15.539], [5.784, 0.163, 19.157], [3.002, 1.68, 20.891], [9.277, 3.444, 22.538], [7.139, 1.763, 19.34], [6.828, 8.84, 19.302], [7.868, 5.196, 23.021], [1.58, 8.494, 18.932], [9.28, 10.444, 22.537], [1.181, 5.196, 24.542], [3.239, 7.372, 18.579], [4.049, 10.511, 20.343], [1.181, 1.694, 24.548], [6.437, 8.697, 24.547], [6.754, 10.444, 22.729], [5.28, 3.446, 24.119], [0.196, 8.634, 20.56], [8.519, 1.247, 12.323], [6.756, 6.947, 22.734], [5.288, 10.444, 24.119], [1.504, 10.446, 22.733], [4.031, 10.442, 22.538], [2.798, 8.832, 20.699], [9.281, 6.947, 22.535], [8.234, 1.763, 21.0], [2.623, 8.697, 23.021], [2.617, 1.696, 23.022], [5.375, 5.156, 20.46], [10.572, 5.135, 20.424], [1.507, 6.947, 22.727], [1.554, 9.319, 16.745], [10.531, 3.444, 24.121], [8.035, 8.271, 20.817], [7.872, 8.696, 23.022], [1.187, 8.694, 24.544], [0.926, 10.476, 18.94], [7.099, 1.447, 17.275], [10.468, 1.247, 16.866], [1.048, 7.999, 14.294], [6.848, 5.339, 19.488], [1.348, 6.112, 9.936], [2.792, 4.058, 15.77], [5.001, 5.195, 16.875], [4.803, 2.323, 16.54], [8.59, 1.808, 14.921], [2.988, 8.973, 14.57], [1.356, 4.297, 13.913], [9.546, 6.081, 17.243], [9.833, 5.472, 14.141], [2.267, 2.457, 14.358], [4.438, 9.712, 15.614], [4.04, 3.79, 16.936], [8.111, 6.66, 14.047], [9.028, 2.678, 18.796], [10.153, 10.354, 13.986], [1.558, 5.972, 15.047], [7.995, 5.13, 20.834], [6.806, 3.94, 18.649], [0.171, 2.4, 13.497], [8.331, 6.374, 18.689], [5.899, 6.875, 18.832], [1.444, 0.435, 17.246]]}, "run_times": ["melt and quench of 2 cells with the learned potential PET-MAD, 64 runs (170 atoms): 2,926 to 6,431 s each on 4 vCPUs (AMD EPYC, Intel Xeon).", "r²SCAN relaxation, 128 runs (170 atoms): 110 to 1,240 s each on 16 vCPUs (AMD EPYC, Intel Xeon).", "HSE06 single point, 3 runs (170 atoms): 637 to 2,384 s each on 16 vCPUs (AMD EPYC, Intel Xeon)."]}